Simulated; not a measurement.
{"material": "amorphous SiO₂/largely crystalline HfO₂ with an oxide layer of Nb, at 10.9×10¹⁴ cations/cm²", "family": "thinner and thicker dipole layers between amorphous silica and largely crystalline hafnia", "design": {"dopant": "Nb", "codopant": null, "share": 50, "cations": 12}, "added_cations_1e14_per_cm2": {"Nb": 10.88}, "method": "Learned potentials made this structure. NEP89 quenched the two films, and PET-MAD relaxed them, and then, with every mass set to 25 u, melted the middle of the stack at 5000 K, held it at 3200 K for 4.5 ps, cooled it to 1400 K in 9 ps and then to 100 K, and relaxed it. r²SCAN at 500 eV (PAW, Γ point, dipole correction) then relaxed it for up to 12 steps, towards 0.12 eV/Å. Atoms tagged 0 stayed where the potentials put them, and those tagged 2 moved as one body. The undoped stacks' and crystalline oxides' values were calculated beforehand in the DFT code, with the same PAW files. A threshold shift is the vacuum step of a blank, which is the same stack with a layer of HfO₂, less this stack's. The blank's layer has as many cations as this one. What HSE06 adds to the blank is taken from a blank with eight. No cell was tested for whether bonds still join the silica to the hafnia.", "check_against_measurements": "At this dose the method failed its check. With La, Al and Y, mean shifts from the blank were 0.37 V off, where predicting no shift gives 0.29, though the three came out in the measured order. From the stack with no layer, which wasn't the check's zero, they were 0.20 V off. The measured values were interpolated or scaled from other doses, and the other elements and quantities are unchecked at this one. No measured shift was compared for Nb.", "limits": "There is no silicon channel, gate metal or fixed charge, and the layer was put at the interface by hand. The potentials have no explicit long-range electrostatics. PET-MAD's energies favour large dipoles more than r²SCAN's do, so it probably exaggerates differences between layers. The slab's free faces can set its gap. The melt's height is fixed by an assumed volume for each oxide, which the added thickness mostly repeats.", "note": "This is one small glass. Its step scatters from glass to glass by 0.6 to 1.2 V, depending on the layer, so only the mean of many is a prediction. A state's shares are as the DFT code divides it among the atoms, and another division would give other shares.", "zero_of_the_shifts": "The blank only adds HfO₂ to HfO₂, which should shift nothing, yet its vacuum step lies 0.41 ± 0.05 V from that of the stack with no layer, for an unknown cause. So the zero of these shifts is unsure by about that much, and those from the blank were mostly more negative than the measured ones.", "threshold_shift_of_all_cells_V": {"mean": -0.447, "standard_error": 0.063, "cells": 127, "mean_from_the_stack_with_no_layer": -0.03}, "r2SCAN": {"vacuum_step_hafnia_less_silica_eV": 0.999, "slab_gap_eV": 0.895, "highest_filled_state_shares": {"O": 0.95, "Si": 0.0, "Hf": 0.05, "Nb": 0.0}, "lowest_empty_state_shares": {"O": 0.33, "Si": 0.03, "Hf": 0.0, "Nb": 0.64}, "threshold_shift_V": -3.278, "largest_force_left_eV_per_angstrom": 0.088, "dopants": {"Nb": {"effective_coordination_number": 4.74, "oxygen_bond_angstrom": 1.931, "share_of_its_oxygens_on_Si": 0.27, "share_of_its_oxygens_on_Hf": 0.41}}, "Si_O_Si_bridges": 42, "oxygens_on_one_Si": 12, "O_O_bonds": 0}, "structure_from_the_learned_potentials": {"cell_angstrom": [10.5, 10.5, 32.0], "elements": "O O O Si O O Si O O Si Si Si O O Si Si O Si O Si O Si Si Si O O Si O Si O O O Si Si O O Si O O Si O O Si O O O O O O O O O O Si O Si Si O O Si O O O O O O O O Si O O O O Hf Hf O O O O O O O O Hf Hf O O Hf O O O Hf O O O O Hf Hf O O O O Hf O Hf O O O Hf O Hf Hf O O O O O Hf Hf Hf O O O Hf Hf O O Hf O Hf O O O Hf O Hf O O O O Hf O Hf O O O O O O Nb O Nb O O O O Nb Nb Nb O O O Nb O Nb Nb O O O O Nb O O O O O O O Nb O Nb Nb O O O O", "tags": "011011110011110001000010000011011101011110111101000011001110011110001010212112212221211212111111112222111222212212111221122122111222221121122211111111111111111111111111111111111111111111", "positions_angstrom": [[9.99, 1.163, 5.659], [6.625, 1.005, 11.024], [3.686, 5.879, 14.143], [6.334, 0.602, 7.449], [10.432, 8.199, 9.582], [7.274, 5.113, 12.744], [8.049, 3.825, 12.192], [0.059, 8.286, 12.172], [8.33, 4.993, 8.151], [7.31, 4.896, 9.416], [0.051, 1.847, 9.6], [4.21, 8.913, 9.946], [8.924, 9.904, 13.457], [1.131, 0.628, 9.886], [10.016, 8.405, 8.04], [2.273, 7.023, 7.269], [2.165, 5.665, 6.371], [6.951, 6.49, 11.984], [5.89, 4.426, 8.735], [10.462, 2.546, 6.448], [2.137, 4.033, 8.44], [7.879, 7.685, 6.226], [3.689, 3.364, 11.376], [8.198, 4.75, 6.535], [9.816, 9.944, 7.539], [5.176, 10.099, 6.897], [4.969, 8.501, 7.119], [7.59, 0.715, 6.43], [6.095, 1.785, 12.299], [7.017, 6.238, 10.347], [8.616, 7.689, 7.663], [5.157, 3.041, 11.91], [2.659, 0.682, 10.416], [8.747, 0.248, 14.841], [2.608, 6.528, 8.794], [7.876, 3.839, 10.545], [9.007, 10.452, 6.214], [3.26, 2.168, 10.371], [3.637, 4.733, 10.497], [7.815, 0.361, 10.165], [2.968, 0.064, 11.914], [3.49, 7.952, 6.674], [4.668, 7.183, 13.96], [8.077, 7.558, 12.438], [9.052, 1.358, 9.955], [5.12, 9.258, 11.238], [8.546, 9.016, 5.462], [8.637, 5.32, 18.318], [6.987, 0.029, 8.814], [0.841, 7.789, 7.318], [8.214, 6.169, 5.692], [1.482, 3.083, 6.087], [2.9, 8.138, 10.694], [4.319, 9.881, 12.543], [6.249, 7.796, 6.381], [5.566, 3.624, 7.336], [2.373, 5.128, 9.6], [5.531, 6.932, 12.595], [8.455, 9.55, 10.873], [2.477, 4.132, 6.855], [10.492, 2.224, 8.031], [7.4, 2.507, 12.915], [4.02, 8.702, 13.608], [3.503, 10.251, 9.372], [2.641, 3.556, 12.571], [5.664, 2.043, 7.649], [4.088, 3.887, 6.708], [4.992, 8.235, 8.708], [8.972, 8.873, 12.254], [6.736, 4.058, 6.288], [1.202, 5.707, 10.664], [9.41, 3.754, 6.105], [3.438, 0.404, 24.524], [8.547, 0.634, 22.347], [2.026, 5.661, 25.009], [7.113, 2.655, 19.112], [2.362, 9.031, 22.97], [8.647, 2.162, 26.489], [8.649, 9.158, 26.49], [4.187, 2.897, 18.691], [0.911, 0.411, 24.724], [6.162, 3.912, 24.724], [0.589, 9.162, 26.536], [8.896, 7.188, 18.862], [9.943, 0.41, 26.116], [4.288, 3.004, 14.892], [2.522, 7.763, 20.611], [2.027, 9.16, 25.01], [9.784, 9.248, 18.822], [8.648, 5.662, 26.491], [10.062, 1.935, 22.809], [8.763, 3.766, 22.475], [5.641, 8.732, 19.082], [1.567, 0.328, 21.187], [2.078, 5.806, 18.783], [7.31, 9.476, 22.836], [3.568, 7.397, 22.438], [3.887, 3.64, 22.315], [8.69, 7.405, 24.532], [3.397, 9.158, 26.482], [8.691, 0.406, 24.533], [0.588, 2.162, 26.537], [0.602, 9.109, 20.446], [0.224, 7.347, 17.624], [1.197, 5.618, 20.852], [6.163, 0.413, 24.724], [3.437, 3.908, 24.526], [0.909, 3.911, 24.721], [4.69, 7.411, 26.111], [7.567, 7.332, 20.365], [7.278, 9.162, 25.017], [2.025, 2.162, 25.009], [9.6, 9.728, 21.444], [5.836, 2.161, 26.537], [5.531, 7.474, 21.858], [7.521, 7.738, 17.446], [7.475, 5.386, 22.915], [4.69, 0.41, 26.11], [9.943, 3.91, 26.115], [0.733, 2.42, 21.172], [2.275, 2.289, 22.795], [0.912, 7.41, 24.723], [6.164, 7.412, 24.726], [3.689, 9.044, 19.416], [4.69, 3.91, 26.11], [5.837, 5.66, 26.538], [9.657, 3.029, 17.308], [6.525, 8.974, 21.072], [4.535, 1.716, 21.77], [7.277, 2.162, 25.016], [3.395, 2.159, 26.48], [3.397, 5.662, 26.481], [0.59, 5.66, 26.536], [9.942, 7.41, 26.115], [4.637, 5.457, 22.495], [6.37, 5.669, 21.28], [3.439, 7.406, 24.524], [2.113, 5.966, 22.667], [7.419, 2.278, 22.89], [8.688, 3.909, 24.533], [7.278, 5.662, 25.018], [5.837, 9.163, 26.537], [3.143, 0.348, 22.399], [1.565, 5.731, 15.745], [6.074, 2.363, 16.805], [0.196, 4.082, 19.671], [4.192, 0.576, 19.157], [1.682, 8.577, 16.129], [5.214, 0.658, 13.17], [1.132, 7.578, 10.83], [5.788, 9.897, 16.57], [3.051, 4.297, 15.163], [9.732, 1.555, 14.932], [3.764, 7.808, 17.66], [10.416, 7.111, 20.394], [9.265, 2.169, 20.562], [5.698, 1.947, 20.05], [0.406, 2.455, 16.139], [0.724, 3.004, 12.547], [8.097, 4.556, 20.682], [7.228, 0.687, 14.967], [9.564, 3.94, 12.69], [5.437, 1.264, 15.697], [2.209, 3.081, 16.829], [2.018, 6.864, 17.047], [0.351, 9.402, 17.181], [3.781, 5.132, 16.857], [1.572, 1.926, 19.281], [4.374, 9.531, 21.346], [1.211, 3.445, 14.586], [5.77, 8.211, 17.113], [2.794, 4.163, 20.657], [1.02, 0.801, 16.885], [3.704, 0.823, 16.39], [5.588, 3.666, 20.986], [0.58, 1.307, 12.627], [5.46, 7.368, 15.356], [0.183, 4.317, 22.044], [3.731, 4.754, 18.773], [9.404, 9.783, 16.014], [2.812, 1.484, 18.039], [8.925, 3.646, 19.134], [6.816, 0.54, 20.702], [1.846, 9.668, 18.676], [5.047, 5.753, 19.451], [0.531, 3.064, 10.556]]}, "structure_after_r2SCAN": {"cell_angstrom": [10.5, 10.5, 32.0], "elements": "O O O Si O O Si O O Si Si Si O O Si Si O Si O Si O Si Si Si O O Si O Si O O O Si Si O O Si O O Si O O Si O O O O O O O O O O Si O Si Si O O Si O O O O O O O O Si O O O O Hf Hf O O O O O O O O Hf Hf O O Hf O O O Hf O O O O Hf Hf O O O O Hf O Hf O O O Hf O Hf Hf O O O O O Hf Hf Hf O O O Hf Hf O O Hf O Hf O O O Hf O Hf O O O O Hf O Hf O O O O O O Nb O Nb O O O O Nb Nb Nb O O O Nb O Nb Nb O O O O Nb O O O O O O O Nb O Nb Nb O O O O", "tags": "011011110011110001000010000011011101011110111101000011001110011110001010212112212221211212111111112222111222212212111221122122111222221121122211111111111111111111111111111111111111111111", "positions_angstrom": [[9.99, 1.163, 5.659], [6.655, 0.963, 11.05], [3.533, 5.961, 14.055], [6.334, 0.602, 7.449], [10.447, 8.199, 9.582], [7.256, 5.147, 12.719], [8.02, 3.852, 12.171], [-0.02, 8.29, 12.202], [8.33, 4.993, 8.151], [7.31, 4.896, 9.416], [0.044, 1.853, 9.603], [4.17, 8.896, 9.931], [8.771, 10.018, 13.378], [1.112, 0.618, 9.82], [10.016, 8.405, 8.04], [2.273, 7.023, 7.269], [2.165, 5.665, 6.371], [6.894, 6.516, 11.968], [5.89, 4.426, 8.735], [10.462, 2.546, 6.448], [2.137, 4.033, 8.44], [7.879, 7.685, 6.226], [3.661, 3.287, 11.258], [8.198, 4.75, 6.535], [9.816, 9.944, 7.539], [5.176, 10.099, 6.897], [4.969, 8.501, 7.119], [7.59, 0.715, 6.43], [6.075, 1.79, 12.272], [7.016, 6.247, 10.328], [8.616, 7.689, 7.663], [5.139, 3.013, 11.795], [2.647, 0.68, 10.308], [8.625, 0.408, 14.758], [2.608, 6.528, 8.794], [7.855, 3.834, 10.522], [9.007, 10.452, 6.214], [3.317, 2.132, 10.166], [3.595, 4.723, 10.49], [7.826, 0.35, 10.161], [2.936, 0.11, 11.822], [3.49, 7.952, 6.674], [4.57, 7.21, 13.895], [7.974, 7.621, 12.44], [9.041, 1.361, 9.93], [5.078, 9.287, 11.203], [8.546, 9.016, 5.462], [8.455, 5.543, 18.175], [6.987, 0.029, 8.814], [0.841, 7.789, 7.318], [8.214, 6.169, 5.692], [1.482, 3.083, 6.087], [2.849, 8.139, 10.69], [4.261, 9.922, 12.495], [6.249, 7.796, 6.381], [5.566, 3.624, 7.336], [2.334, 5.135, 9.605], [5.446, 6.923, 12.533], [8.472, 9.519, 10.81], [2.477, 4.132, 6.855], [10.492, 2.224, 8.031], [7.348, 2.554, 12.889], [3.932, 8.728, 13.521], [3.447, 10.188, 9.288], [2.581, 3.337, 12.419], [5.664, 2.043, 7.649], [4.088, 3.887, 6.708], [4.992, 8.235, 8.708], [8.9, 8.913, 12.256], [6.736, 4.058, 6.288], [1.152, 5.725, 10.65], [9.41, 3.754, 6.105], [3.116, 0.664, 24.385], [8.264, 0.885, 22.236], [1.703, 5.921, 24.87], [6.86, 2.907, 19.041], [2.042, 9.282, 22.796], [8.324, 2.422, 26.35], [8.326, 9.418, 26.351], [3.98, 3.063, 18.553], [0.588, 0.671, 24.585], [5.839, 4.172, 24.585], [0.266, 9.422, 26.397], [8.707, 7.388, 18.764], [9.62, 0.67, 25.977], [4.183, 3.17, 14.862], [2.291, 7.962, 20.474], [1.704, 9.42, 24.87], [9.662, 9.466, 18.713], [8.325, 5.922, 26.352], [9.767, 2.202, 22.673], [8.504, 4.032, 22.372], [5.444, 8.944, 18.944], [1.281, 0.6, 21.064], [1.885, 5.974, 18.683], [7.01, 9.722, 22.712], [3.299, 7.63, 22.326], [3.64, 3.89, 22.244], [8.367, 7.665, 24.393], [3.074, 9.418, 26.343], [8.368, 0.666, 24.394], [0.265, 2.422, 26.398], [0.355, 9.363, 20.401], [0.08, 7.531, 17.548], [0.938, 5.86, 20.722], [5.84, 0.673, 24.585], [3.114, 4.168, 24.387], [0.586, 4.171, 24.582], [4.367, 7.671, 25.972], [7.355, 7.555, 20.241], [6.956, 9.422, 24.878], [1.702, 2.422, 24.87], [9.306, 9.951, 21.318], [5.513, 2.421, 26.398], [5.236, 7.71, 21.634], [7.365, 7.985, 17.351], [7.192, 5.646, 22.774], [4.367, 0.67, 25.97], [9.62, 4.17, 25.976], [0.472, 2.676, 21.051], [2.009, 2.546, 22.65], [0.589, 7.67, 24.584], [5.841, 7.672, 24.587], [3.496, 9.203, 19.311], [4.367, 4.17, 25.971], [5.514, 5.92, 26.399], [9.441, 3.189, 17.204], [6.307, 9.196, 20.946], [4.298, 1.968, 21.672], [6.954, 2.422, 24.877], [3.072, 2.419, 26.341], [3.074, 5.922, 26.342], [0.267, 5.92, 26.397], [9.62, 7.67, 25.976], [4.382, 5.711, 22.381], [6.118, 5.913, 21.146], [3.116, 7.666, 24.386], [1.85, 6.199, 22.533], [7.131, 2.539, 22.71], [8.365, 4.169, 24.394], [6.955, 5.922, 24.879], [5.514, 9.423, 26.398], [2.872, 0.591, 22.268], [1.374, 5.871, 15.616], [5.936, 2.423, 16.796], [-0.04, 4.314, 19.558], [4.002, 0.756, 19.073], [1.535, 8.715, 16.024], [5.139, 0.695, 13.116], [1.084, 7.586, 10.886], [5.536, 9.989, 16.362], [2.912, 4.422, 15.19], [9.612, 1.719, 14.773], [3.567, 7.969, 17.54], [10.175, 7.358, 20.315], [9.05, 2.365, 20.374], [5.444, 2.166, 19.955], [0.218, 2.638, 16.065], [0.665, 2.903, 12.564], [7.854, 4.792, 20.552], [7.103, 0.839, 14.901], [9.545, 3.941, 12.605], [5.277, 1.402, 15.632], [1.998, 3.24, 16.738], [1.861, 6.979, 16.943], [0.23, 9.557, 17.079], [3.543, 5.302, 16.827], [1.409, 2.206, 19.191], [4.106, 9.777, 21.232], [1.144, 3.521, 14.468], [5.59, 8.342, 17.016], [2.561, 4.406, 20.559], [0.807, 0.99, 16.795], [3.528, 1.028, 16.314], [5.259, 3.952, 20.799], [0.473, 1.206, 12.522], [5.353, 7.393, 15.285], [-0.088, 4.571, 21.918], [3.544, 4.901, 18.811], [9.285, 9.937, 15.911], [2.588, 1.586, 17.976], [8.666, 3.862, 19.032], [6.575, 0.755, 20.562], [1.727, 9.968, 18.541], [4.854, 6.028, 19.27], [0.536, 3.064, 10.533]]}, "run_times": ["melt and quench of 2 cells with the learned potential PET-MAD, 64 runs (186 atoms): 3,165 to 6,610 s each on 4 vCPUs (AMD EPYC, Intel Xeon).", "r²SCAN relaxation, 128 runs (186 atoms): 113 to 1,153 s each on 16 vCPUs (AMD EPYC, Intel Xeon).", "HSE06 single point, 4 runs (186 atoms): 591 to 1,228 s each on 16 vCPUs (AMD EPYC, Intel Xeon)."]}